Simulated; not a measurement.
{"formula": "Zn3BeSe4", "space_group": "P-43m", "property": "point defect", "of": {"defect": "Zn on Se's site"}, "method": {"name": "DD-RSH-CAM supercell at one k-point, with the atoms held where r²SCAN left them after a search in PBEsol, and corrected for its size", "program": "VASP 6.6.1, with our DFT code for the band gap and the permittivities, and pydefect 0.10.1 for the correction"}, "notes": ["Only the nearest neighbours are listed, so longer bonds may be left out.", "The remaining notes are on the crystal's structure and ground state.", "The gap in r²SCAN is typically 20 to 30% too narrow, by our tests."], "caution": "Some of these results are doubtful; see the notes after them.", "structure": {"cell": {"a": 5.54}, "sites": [["Zn", "3c", 0, 0.5, 0.5], ["Be", "1a", 0, 0, 0], ["Se", "4e", 0.2367, 0.2367, 0.2367]], "relaxed_in": "r²SCAN", "starting_structure": "a calculated one, made by putting other elements into a structure from the Materials Project or the Crystallography Open Database and relaxing it with the learned potential PET-OMat"}, "values": {"host_band_gap_eV": 3.6, "stable_charges": [2, 1, 0, -1, -2], "transition_levels": [{"charges": "+2/+1", "above_valence_band_eV": 1.82, "below_conduction_band_eV": 1.78}, {"charges": "+1/0", "above_valence_band_eV": 2.11, "below_conduction_band_eV": 1.49}, {"charges": "0/-1", "above_valence_band_eV": 2.76, "below_conduction_band_eV": 0.85}, {"charges": "-1/-2", "above_valence_band_eV": 3.41, "below_conduction_band_eV": 0.19}]}, "ground_state": {"method": "r²SCAN", "program": "our DFT code", "energy_above_hull_meV_per_atom": 17, "magnetic_order": "none"}, "notes_on_the_results": {"notes": ["Charges from +2 to −4 were calculated, in a supercell of 48 atoms whose images lie 9.6 Å apart. There, at one mean-value k-point, away from Γ, VASP relaxed 21 defect structures with PBEsol, and then, with r²SCAN, the best at each charge that the defect held. A relaxation stops, often at its first step in the second functional, once it is predicted to gain under 4 meV more in the first or 8 meV in the second, and that gain is counted. One that runs out of steps may have up to 50 meV left. The size correction (after Kumagai and Oba) uses a static permittivity of 9.0.", "VASP then ran DD-RSH-CAM on five of the defect's structures and on the perfect cell, with the atoms held. Those are the states that were stable in r²SCAN or might become so, and the hybrid hasn't tested any other charge. The valence-band top is the perfect cell's highest level, moved by r²SCAN's step from its k-point to the true top, and the gap of 3.6 eV is DD-RSH-CAM's by our DFT code. DD-RSH-CAM's share of exact exchange falls from 100% at short range to 16% at long range, which is the inverse of the crystal's electronic permittivity, and is half way between at 0.4 Å.", "As the Fermi level rises through the gap, the defect's charge goes from +2 to +1, then 0, then −1, then −2. (+2/+1) lies 1.82 eV above the valence-band top and 1.78 eV below the conduction-band bottom. (+1/0) lies 2.11 eV above the valence-band top and 1.49 eV below the conduction-band bottom. (0/−1) lies 2.76 eV above the valence-band top and 0.85 eV below the conduction-band bottom. (−1/−2) lies 3.41 eV above the valence-band top and 0.19 eV below the conduction-band bottom.", "Counting from the valence-band top, the study from r²SCAN's energies, in HSE06's gap of 3.0 eV, has (+2/+1) at 1.27 eV; (+1/0) at 1.49 eV; (0/−1) at 2.22 eV; (−1/−2) at 2.80 eV. That puts (+2/+1) 1.71 eV, (+1/0) 1.50 eV, (0/−1) 0.77 eV and (−1/−2) 0.19 eV below HSE06's conduction-band bottom.", "At a charge of −2, it has 1 Be at 2.14 Å and 3 Zn at 2.37 to 2.41 Å, where Se had 1 Be at 2.27 Å and 3 Zn at 2.44 Å, and lies 0.6 Å off the site, and one Zn atom has moved 1.1 Å off its site. At a charge of −1, with one unpaired electron and 69% of the atoms' spin on two Zn and one Be, it has 1 Be at 2.20 Å and 3 Zn at 2.39 to 2.49 Å, where Se had 1 Be at 2.27 Å and 3 Zn at 2.44 Å, and lies 0.4 Å off the site, and 2 Zn atoms have moved 0.7 Å off their sites. At a charge of 0, it has 1 Be at 2.28 Å and 3 Zn at 2.48 to 2.59 Å, where Se had 1 Be at 2.27 Å and 3 Zn at 2.44 Å, and lies 0.3 Å off the site, and 2 Zn atoms have moved 0.7 to 0.8 Å off their sites. At a charge of +1, with one unpaired electron and 56% of the atoms' spin on one Be and one Zn, it has 1 Be at 2.32 Å and 3 Zn at 2.60 to 2.97 Å, where Se had 1 Be at 2.27 Å and 3 Zn at 2.44 Å, and lies 0.3 Å off the site. At a charge of +2, it has 1 Be at 2.64 Å and 3 Zn at 2.86 to 2.90 Å, where Se had 1 Be at 2.27 Å and 3 Zn at 2.44 Å.", "That near the conduction-band bottom, and at so high a charge, (−1/−2) may not lie in the gap at all, given the error of the correction for the cell's size."], "on_the_method": {"known_error": "This sort of defect wasn't checked systematically, but donors' levels deeper than 0.1 eV were 0.4 eV from measured ones on average, and anion vacancies' 0.2 eV."}}, "run_times": {"this_property": ["Our DFT code, r²SCAN DFPT permittivity and Born charges with their ground state (8 atoms, 5×5×5 k-mesh, further k-points of its own for the field's response): 31 s on 4 vCPUs (AMD EPYC).", "Our DFT code, RPA@r²SCAN dielectric matrix at one q-point with its ground state (8 atoms, 4 k-points, 709 empty bands, 150 eV screening cutoff): 9 s on 16 vCPUs (AMD EPYC).", "Our DFT code, DD-RSH-CAM single point (8 atoms, 54 k-points): 20 s on 16 vCPUs (AMD EPYC).", "Our DFT code, r²SCAN single point (8 atoms, 54 k-points): 6 s on 4 vCPUs (AMD EPYC).", "Our DFT code, HSE06 single point (8 atoms, 54 k-points): 13 s on 16 vCPUs (AMD EPYC).", "Our DFT code, r²SCAN single point with band energies (8 atoms, 108 k-points, bands at 4 k-points): 8 s on 4 vCPUs (AMD EPYC).", "Our DFT code, r²SCAN DFPT Γ-point phonons, permittivity and Born charges with their ground state (8 atoms, 5×5×5 k-mesh, further k-points of its own for the field's response): 22 s on 16 vCPUs (AMD EPYC).", "pydefect, finite-size charge corrections, 34 runs: 2 to 5 s each on 4 vCPUs (AMD EPYC), summing to 2.0 min.", "Its runs, timed or not, include those on the perfect crystal, and the semilocal search for the defect's structures."]}}